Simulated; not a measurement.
{"formula": "Sr5V3O12F", "space_group": "P6_3/m", "property": "point defect", "of": {"defect": "interstitial O"}, "method": {"name": "r²SCAN supercell at one k-point, searched from several starting structures in PBEsol, corrected for its size, and set against HSE06's band edges", "program": "VASP 6.6.1, with our DFT code for the band edges and the permittivity, and pydefect 0.10.1 for the correction"}, "notes": ["Charges from +2 to −2 were calculated, in a supercell of 84 atoms whose images lie 10.0 Å apart. There, at one mean-value k-point, away from Γ, VASP relaxed 23 defect structures with PBEsol, and then, with r²SCAN, the best at each charge that the defect held. A relaxation stops, often at its first step in the second functional, once it is predicted to gain under 4 meV more in the first or 8 meV in the second, and that gain is counted. One that runs out of steps may have up to 50 meV left. The size correction (after Kumagai and Oba) uses a static permittivity of 8.3 to 10.6 by axis.", "Each charge's spin was chosen at a k-point that splits degenerate levels, and in PBEsol unless another came close there, so a higher one may be the true one. Only its likeliest places were calculated, so a lower one may have been missed. Only the nearest neighbours are listed, so longer bonds may be left out.", "The remaining notes are on the crystal's structure and ground state.", "In our tests on thirteen oxides of pentavalent V, the gap in r²SCAN was from 13% narrower than the measured one to 30% wider, and more often wider."], "caution": "Some of these results are doubtful; see the notes after them.", "structure": {"cell": {"a": 10.008, "c": 7.43}, "sites": [["Sr", "4f", "1/3", "2/3", 0.0011], ["Sr", "6h", 0.0097, 0.2494, 0.25], ["V", "6h", 0.3991, 0.3678, 0.25], ["O", "6h", 0.1656, 0.6825, 0.25], ["O", "6h", 0.5297, 0.1268, 0.25], ["O", "12i", 0.0918, 0.3411, 0.5675], ["F", "2a", 0, 0, 0.25]], "relaxed_in": "r²SCAN", "starting_structure": "a calculated one from the Materials Project"}, "values": {"stable_charges": null, "transition_levels": null, "formation_energy_with_fermi_level_at_valence_band_top_eV": null, "formation_energy_with_fermi_level_in_mid_gap_eV": null}, "ground_state": {"method": "r²SCAN", "program": "our DFT code", "energy_above_hull_meV_per_atom": 0, "magnetic_order": "none"}, "notes_on_the_results": {"notes": ["The band edges are HSE06's, by our DFT code, 5.7 eV apart. Aligned by the mean electrostatic potential, HSE06's valence-band top lies 0.70 eV below r²SCAN's, and its conduction-band bottom 0.58 eV above r²SCAN's, whose gap is 4.38 eV with the supercell's settings. Unless it is said below, a deep level stays put while those edges move, so its depth changes by that edge's shift.", "The defect's levels aren't settled, since at a charge of +2 and +1 a run didn't finish or didn't settle.", "The study goes on without counting those runs of the defect, so none of the numbers below is settled. As the Fermi level rises through the gap, the defect's charge goes from +2 to +1, then 0, then −1, then −2. (+2/+1) lies 0.31 eV above the valence-band top and 5.36 eV below the conduction-band bottom. (+1/0) lies 1.04 eV above the valence-band top and 4.62 eV below the conduction-band bottom. (0/−1) lies 3.16 eV above the valence-band top and 2.50 eV below the conduction-band bottom. (−1/−2) lies 3.52 eV above the valence-band top and 2.15 eV below the conduction-band bottom.", "At a charge of −2, it has 2 V at 2.03 to 2.25 Å, 1 O at 2.47 Å and 3 Sr at 2.57 to 2.72 Å. At a charge of −1, with one unpaired electron and 88% of the atoms' spin on two O, it has 1 V at 1.95 Å, 1 O at 2.09 Å and 1 Sr at 2.61 Å, and one O atom has moved 0.8 Å away from it. At a charge of 0, it has 1 O at 1.48 Å, and one O atom has moved 0.8 Å away from it. At a charge of +1, with one unpaired electron and 73% of the atoms' spin on two O, it has 1 O at 1.38 Å, and one O atom has moved 0.8 Å away from it. At a charge of +2, it has 2 O at 1.46 Å.", "Formation energy, not settled: 2.01 eV with the Fermi level in mid-gap (0.67 eV at the valence-band top and −2.64 eV at the conduction-band bottom), under the conditions of growth that favour the defect most, with a chemical potential, counted from the element at 0 K, of −1.10 eV for O, in equilibrium with O₂ gas at 1000 K and 1 bar. Under the conditions that favour it least, it costs 3.30 eV more. Where the energy is below zero, the defect would form until it had moved the Fermi level.", "At a charge of −1 the defect can capture a hole from the valence-band top, which frees 3.16 eV. Its luminescence isn't settled, since its levels aren't, so these numbers are only for information. The atoms then rearrange, by 26.4 amu^½ Å in mass-weighted distance, and give 2.29 eV to phonons, so the emission peaks at 0.86 eV. Of that relaxation, 0.31 eV is the correction for the cell's size, mostly for the ions' polarisation beyond it. The motion and its forces are only those within the cell. An atom moves by 1.5 Å or more, so that distance is too long if a like site lies nearer. By the forces that set off that motion, the phonons' mean energy is 31 meV, and so the Huang–Rhys factor is 74. That makes the band 0.63 eV wide at half its height in the cold, and 0.86 eV at 300 K. The two states' parabolas cross 0.08 eV up, which is the classical barrier to capture without light. Any error in HSE06's gap passes into these energies.", "At a charge of +2 and +1 at least one starting structure didn't settle, or rearranged the whole cell, and is left out."], "on_the_method": {"known_error": "This sort of defect wasn't checked systematically, but donors' levels deeper than 0.1 eV were 0.4 eV from measured ones on average, and anion vacancies' 0.6 eV; formation energies were 0.5 eV off for Schottky and Frenkel pairs, nearly all in halides, and a like calculation of neutral oxygen vacancies was 0.8 eV off."}}, "run_times": {"this_property": ["Our DFT code, r²SCAN single point (42 atoms, 3×3×3 k-mesh): 19 s on 4 vCPUs (AMD EPYC).", "Our DFT code, HSE06 single point with band energies (42 atoms, 12 k-points, bands at 6 k-points): 4.7 min on 16 vCPUs (AMD EPYC).", "Our DFT code, r²SCAN single point with band energies (42 atoms, 36 k-points, bands at 4 k-points): 13 s on 16 vCPUs (AMD EPYC).", "Our DFT code, r²SCAN DFPT Γ-point phonons, permittivity and Born charges with their ground state (42 atoms, 3×3×3 k-mesh, further k-points of its own for the field's response): 3.0 min on 16 vCPUs (AMD EPYC).", "pydefect, finite-size charge corrections, 17 runs: 2 to 3 s each on 4 vCPUs, summing to 41 s.", "Its runs, timed or not, include those on the perfect crystal, and any on an element, but not those behind its hull of competing phases."]}}